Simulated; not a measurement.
{"formula": "YRh6Ge4", "space_group": "P-6m2", "property": "plasma frequency and Fermi velocity", "method": {"name": "r²SCAN", "program": "The DFT code and BoltzTraP2 26.3.1", "known_error": "In our tests on 28 metals, its plasma frequencies missed the measured ones by 13% in the median and were mostly too high, most of all in the magnets Fe and FeSn, at 1.7 and 2.6 times the measured."}, "notes": ["BoltzTraP2 interpolated the bands from 273 irreducible k-points. The sums over the Fermi surface are at 300 K, without spin–orbit coupling. The plasma frequency is Drude's, unscreened. All electrons are taken to have one mean free path λ, which isn't calculated. Correlations that make electrons heavier are left out."], "values": {"plasma_frequency_eV": 3.13, "rms_fermi_velocity_1e5_m_per_s": 4.1, "resistivity_times_mean_free_path_1e-16_ohm_m2": 22.4, "lowest_plasma_frequency_eV": 2.95, "highest_plasma_frequency_eV": 3.45, "resistivity_times_mean_free_path_along_best_axis_1e-16_ohm_m2": 19.1, "resistivity_times_mean_free_path_along_worst_axis_1e-16_ohm_m2": 24.6}, "structure": {"cell": {"a": 7.15, "c": 3.816}, "sites": [["Y", "1a", 0, 0, 0], ["Rh", "3j", 0.5333, 0.4667, 0], ["Rh", "3k", 0.199, 0.801, 0.5], ["Ge", "1c", "1/3", "2/3", 0], ["Ge", "3k", 0.8031, 0.1969, 0.5]], "relaxed_in": "r²SCAN", "starting_structure": "a calculated one, made by putting other elements into a structure from the Materials Project or the Crystallography Open Database and relaxing it with the learned potential PET-OMat"}, "ground_state": {"method": "r²SCAN", "program": "dft", "energy_above_hull_meV_per_atom": 0, "magnetic_order": "none"}, "notes_on_the_results": {"notes": ["The plasma frequency is 2.95 eV in the ab plane and 3.45 along c, with a root mean square of 3.13. On their own k-mesh, these sums have 0.34 states per eV and atom at the Fermi level.", "The resistivity times λ is 24.6 × 10⁻¹⁶ Ω m² in the ab plane and 19.1 along c, with a harmonic mean of 22.4."]}, "run_times": {"this_property": ["r²SCAN single point with band energies (11 atoms, 360 k-points, bands at 56 k-points): 34 s on 4 vCPUs (AMD EPYC).", "r²SCAN single point with band energies, 4 runs (11 atoms, 360 k-points): from 12 s (bands at 108 k-points) to 26 s (bands at 320 k-points) on 16 vCPUs (AMD EPYC), summing to 84 s.", "BoltzTraP2, band interpolation and Boltzmann transport, 3 runs (11 atoms, 6 bands): from 5 s (56 irreducible k-points) to 5 s (273 irreducible k-points) on 4 vCPUs (AMD EPYC), summing to 15 s.", "Together these used 26 vCPU-minutes."]}}